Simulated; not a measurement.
{"formula": "Bi12TiO20", "space_group": "I23", "property": "the elastic constants, and the bulk, shear and Young's moduli", "method": {"name": "small strains, starting from the crystal as relaxed in rVV10", "program": "VASP 6.6.1", "run_in": "rVV10", "as_run": ["VASP strained the relaxed crystal, in rVV10."], "in_general": "The cell is strained slightly along each independent direction, its atoms are relaxed, and the elastic constants are read from the stresses, in the ground state's own method and magnetic order. The moduli are Hill's means for a dense polycrystal at 0 K. They say how a perfect crystal gives at first, and nothing of when it yields or breaks. Our DFT code, VASP or ABINIT gives the forces and stresses, and our own scripts fit the constants to them. Outside our DFT code they also relax the atoms, and they correct VASP's stress for its cutoff."}, "notes": ["VASP strained the relaxed crystal, in rVV10."], "values": {"bulk_modulus_in_GPa": 59, "shear_modulus_in_GPa": 31, "Young's_modulus_in_GPa": 80}, "structure": {"cell": {"a": 10.313}, "sites": [["Bi", "24f", 0.0132, 0.1768, 0.3187], ["Ti", "2a", 0, 0, 0], ["O", "8c", 0.1925, 0.1925, 0.1925], ["O", "8c", 0.3966, 0.3966, 0.3966], ["O", "24f", 0.0126, 0.3679, 0.7538]], "relaxed_in": "rVV10", "starting_structure": "a calculated one from the Materials Project"}, "notes_on_the_results": {"notes": ["Elastic constants in GPa (atoms relaxed under strains of about 1%): C₁₁ = 120, C₁₂ = 28.8, C₄₄ = 24.4.", "A polycrystal, by Hill's mean: bulk modulus 59.2 GPa, shear modulus 31.4 GPa, Young's modulus 80.0 GPa, Poisson's ratio 0.27."]}, "run_times": {"this_calculation": ["The learned potential PET-OMat, finite-difference Hessian to precondition DFT's relaxation, 3 runs (33 atoms): 5 to 10 s each on 4 vCPUs (AMD EPYC), summing to 25 s.", "VASP, rVV10 relaxation in a fixed cell for the elastic constants, 3 runs (33 atoms, 32 k-points): from 7.0 min (2 steps) to 16 min (5 steps) on 32 vCPUs (AMD EPYC), summing to 35 min.", "Together these used 19 vCPU-hours."]}}